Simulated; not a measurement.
{"formula": "Hg2ZnS3", "space_group": "Cmc2_1", "property": "point defect", "of": {"defect": "Ni on Zn's site"}, "method": {"name": "HSE06 supercell at one k-point, with the atoms held where r²SCAN left them after a search in PBEsol, and corrected for its size", "program": "VASP 6.6.1, with our DFT code for the band gap and the permittivities, and pydefect 0.10.1 for the correction", "known_error": "Twelve levels of V to Ni in five semiconductors, none an oxide or halide, lay 0.2 eV too near the valence band on average and up to 0.75."}, "notes": ["Charges from +4 to −2 were calculated, in a supercell of 48 atoms whose images lie 9.7 Å apart. There, at one mean-value k-point, away from Γ, VASP relaxed 33 defect structures with PBEsol, and then, with r²SCAN, the best at each charge that the defect held. A relaxation stops, often at its first step in the second functional, once it is predicted to gain under 4 meV more in the first or 8 meV in the second, and that gain is counted. One that runs out of steps may have up to 50 meV left. The size correction (after Kumagai and Oba) uses a static permittivity of 15.1 to 16.4 by axis.", "Where Ni has a partly filled d or f shell, its levels are less sure, since its structures and spins come from semilocal functionals, and a hybrid too can misplace such a shell.", "An electron that might trap itself beside it wasn't sought. Only the nearest neighbours are listed, so longer bonds may be left out."], "caution": "The crystal's structure or ground state is in some doubt; see the notes after the results.", "structure": {"cell": {"a": 12.163, "b": 7.035, "c": 6.626}, "sites": [["Hg", "8b", 0.1621, 0.1712, 0], ["Zn", "4a", 0, 0.3397, 0.4985], ["S", "4a", 0, 0.3579, 0.8524], ["S", "8b", 0.1558, 0.1774, 0.3876]], "relaxed_in": "r²SCAN", "starting_structure": "a calculated one from the Alexandria database"}, "values": {"host_band_gap_eV": 1.26, "stable_charges": [0], "transition_levels": []}, "ground_state": {"method": "r²SCAN", "program": "our DFT code", "energy_above_hull_meV_per_atom": 27, "magnetic_order": "none"}, "notes_on_the_results": {"notes": ["VASP then ran HSE06 on five of the defect's structures and on the perfect cell, with the atoms held. Those are the states that were stable in r²SCAN or might become so, with any other spin that lay lowest in PBEsol but that neither of the two could hold, and the hybrid hasn't tested any other charge. The valence-band top is the perfect cell's highest level, moved by r²SCAN's step from its k-point to the true top, and the gap of 1.3 eV is HSE06's by our DFT code. These values leave out spin–orbit coupling, which narrows the ground state's gap by 0.02 eV.", "The defect is neutral at every Fermi level, with no level found in the gap. No positive state was found to be stable in the gap (though the crossing (+1/0) lies only 0.08 eV inside the valence band). No negative state was found to be stable in the gap.", "Counting from the valence-band top, the study from r²SCAN's energies, in the same gap, has (+1/0) at 0.39 eV.", "At a charge of 0, with two unpaired electrons and 86% of the atoms' spin on one Ni, it has 4 S at 2.26 to 2.29 Å, where Zn had 4 S at 2.34 Å.", "In HSE06 some of the charge is in a band at a charge of +4, so that state is left out.", "The remaining notes are on the crystal's structure and ground state.", "Without spin–orbit coupling, a narrow gap in r²SCAN of a compound of Sb, Te, Hg or Tl can be too wide as well as too narrow."]}, "run_times": {"this_property": ["Our DFT code, r²SCAN single point (12 atoms, 36 k-points): 11 s on 4 vCPUs (AMD EPYC).", "Our DFT code, HSE06 single point (12 atoms, 64 k-points): 1.7 min on 16 vCPUs (AMD EPYC).", "Our DFT code, r²SCAN single point with band energies (12 atoms, 64 k-points, bands at 4 k-points): 15 s on 4 vCPUs (AMD EPYC).", "Our DFT code, r²SCAN DFPT Γ-point phonons, permittivity and Born charges with their ground state (12 atoms, 126 k-points, further k-points of its own for the field's response): 1.8 min on 16 vCPUs (AMD EPYC).", "pydefect, finite-size charge corrections, 41 runs: 1 to 4 s each on 4 vCPUs, summing to 99 s.", "Its runs, timed or not, include those on the perfect crystal, and the semilocal search for the defect's structures."]}}